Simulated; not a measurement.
{"formula": "SrMgSF2", "space_group": "P4mm", "property": "spin–orbit splittings at the band edges", "method": {"name": "r²SCAN with spin–orbit coupling", "program": "dft", "known_error": "In our tests on 11 semiconductors with no atom heavier than tellurium, r²SCAN's split-off energies were typically 5% under the measured ones (in Carrier and Wei, arXiv:cond-mat/0403409), while its gaps are usually too narrow, and its spin splittings have had only one test against measurement (Sakano et al., arXiv:1205.3005)."}, "notes": ["The bands, and so the gap, were made self-consistent with spin–orbit coupling, with no atom moved.", "The remaining notes are on the crystal's structure and ground state.", "The gap in r²SCAN is typically 20 to 30% too narrow, by our tests."], "structure": {"cell": {"a": 3.948, "c": 5.602}, "sites": [["Sr", "1a", 0, 0, 0], ["Mg", "1b", 0.5, 0.5, 0.4005], ["S", "1b", 0.5, 0.5, 0.8298], ["F", "2c", 0.5, 0, 0.3096]], "relaxed_in": "r²SCAN", "starting_structure": "a calculated one from the Alexandria database"}, "values": {"r²SCAN_gap_without_the_coupling_eV": 3.96, "r²SCAN_gap_with_the_coupling_eV": 3.92, "valence_top_at": "Γ", "conduction_bottom_at": "Γ", "valence_spin_splitting_meV": 0, "valence_spin_splitting_coefficient_α_eV_Å": "under 0.05", "conduction_spin_splitting_meV": 0, "conduction_spin_splitting_coefficient_α_eV_Å": "under 0.05"}, "ground_state": {"method": "r²SCAN", "program": "dft", "energy_above_hull_meV_per_atom": 78, "magnetic_order": "none"}, "notes_on_the_results": {"notes": ["Without the coupling, neither edge is a threefold level that lies clear of the other bands, so no split-off energy is given.", "Spins at the valence edge: the band's two branches lie within 1 meV of each other. Near Γ they have no splitting that is linear in k, or one with a coefficient under 0.05 eV Å.", "Spins at the conduction edge: the band's two branches lie within 1 meV of each other. Near Γ they have no splitting that is linear in k, or one with a coefficient under 0.05 eV Å. The fit gives about 0.005, which is too small to be resolved here."]}, "run_times": {"this_property": ["r²SCAN+SOC single point with band energies (5 atoms, 96 k-points, with a search for the band edges over many further k-points): 7 s on 16 vCPUs (AMD EPYC)."]}}